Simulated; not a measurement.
{"formula": "Si3N4", "crystal": "β-Si3N4", "space_group": "P6_3/m", "property": "how much a point defect lowers the lattice thermal conductivity", "of": {"defect": "a vacancy on N's site", "site": "2c (0.3333, 0.6667, 0.25)", "charge": 1, "unpaired_electrons": 0, "masses_amu": {"N": 14.0}, "1e20_per_cm3_as_percent_of_the_atoms": 0.1}, "series": ["Defects on N's site in β-Si3N4, at a charge of +1, as scatterers of heat", "A vacancy on N's site in β-Si3N4, at 2c (0.3333, 0.6667, 0.25), at each charge, as a scatterer of heat", "A vacancy on N's site in different crystals, at a charge of +1, as a scatterer of heat"], "method": {"programs": "VASP 6.6.1 for the forces, phono3py 4.13 for three-phonon scattering and the Boltzmann equation, FourPhonon 1.3 for four-phonon scattering, and our own scripts for the sum over the three lowest branches, isotope scattering (by Tamura's formula), relaxations, force constants and T-matrix", "steps": ["The defect was relaxed in r²SCAN from only 3 starting structures, which ended within 0.01 eV of each other, and the lowest was kept, so a lower structure may have been missed. Its charge and spin were chosen to give a closed shell, and we haven't checked that this charge is the stable one at any Fermi level.", "It was relaxed in r²SCAN in supercells of 84 and 210 sites, and from r²SCAN's structure in HSE06 and in PBEsol in 84, each at that method's own lattice constants, in a uniform background charge. Its distances and stretching constants are given for the large supercell in r²SCAN, and for the small one in the other two.", "In each of those, force constants were calculated for the first neighbours of the vacant site, and for any far-moved or spin-bearing atoms and their neighbours, by moves of ±0.02 Å, with symmetry used for equivalent atoms. In r²SCAN's small supercell that was done for the nearest 20 atoms, out to about the second neighbours, and every method takes the outer ones' part from there. HSE06 and PBEsol take the change from the small supercell to the large one from r²SCAN. Further out, to about 9 Å, the change in the force constants comes from the defect's strain and the pure crystal's third-order constants.", "Each phonon's rate of scattering is the T-matrix's, which holds to all orders for one defect in an endless crystal (after Mingo and others, 2010). It's averaged over the defect's orientations, multiplied by the concentration, and added to the phonon's other rates. A rate that is given for a frequency is a weighted mean over the phonons within about 12% of it, each scaled to it as the fourth power (or within about 20% and as the square, for the pure crystal's). So near a sharp resonance it can be far from the rate at that very frequency. Mass and bonds interfere, so their separate parts don't add up to the whole. A resonance here is a frequency at which one scattering channel's phase shift rises through an odd multiple of π/2, where that channel scatters as strongly as it can. It may be sharp or very broad, and is counted only if the shift goes on by at least 0.1π before it falls back. The shifts are found with the crystal's spectrum smoothed over about 0.2% of its highest frequency, so a resonance that needs a sharper feature of that spectrum, such as a flat band's edge, isn't counted. In 200 tests on coarser grids of frequencies and wavevectors, 96% gave the same result within 3%. In the others the lowest resonance moved by up to 60%, or was found on only one grid.", "The pure crystal was relaxed in each method, at 0 K and with no thermal expansion. HSE06's was relaxed in r²SCAN with the hybrid's change in the forces and stress added, as found in a supercell of 84 atoms.", "Its harmonic force constants come from moving each atom by ±0.02 Å, in r²SCAN in a supercell of 210 atoms. HSE06's and PBEsol's are those, plus the method's own difference from r²SCAN in 84 atoms. Each supercell has one k-point, away from Γ, and a cutoff of 420 eV. The dipoles' long-range part has VASP's Born charges in PBEsol, and the electronic permittivity in r²SCAN from our DFT code. It's multiplied by 1.01 in HSE06 and 0.93 in PBEsol, as fitted to their distant force constants.", "Its third- and fourth-order constants were fitted to the forces in small, randomly shaken supercells, in r²SCAN and in PBEsol. HSE06 has no fit of its own. It takes r²SCAN's, with the third order multiplied by 1.01, the ratio of the two methods' cubic forces in one shaken supercell.", "The conductivity is the lattice's alone, with three-phonon, four-phonon and natural isotope scattering, and is a mean over directions unless one is named. Relaxation times were summed over a mesh of 1,701 wavevectors, except in the three lowest branches, which our own script summed over 6,000 distinct ones that crowd towards Γ. There the three- and four-phonon rates are interpolated, with the three-phonon ones near Γ calculated on meshes two and four times as fine. For longer waves than were calculated, both are taken to fall as the square of the frequency. What the full solution of the Boltzmann equation adds to the relaxation times' result was taken from a mesh of 275 wavevectors, and the tunnelling between branches was added."], "known_error": "This method missed our pass mark against measurements at 300 K. For 11 impurities that give few free carriers, r²SCAN's added thermal resistivity is typically off by a factor of 1.6, either way, where the mark was 1.5. The worst three are off by 2.5 to 3, and the conductivity itself typically by 22%. Of 21 pairs of their samples that differ clearly, 15 are in the right order. A twelfth impurity gave no result. It's much worse for dopants that give free carriers. For five in Si, 3C-SiC and GaN, the measured added resistivity is typically four times r²SCAN's, and can be far more, probably because the carriers' own scattering is left out. So these values aren't those of a crystal with that many free carriers. The change in the force constants is cut off beyond the nearest atoms, in every method alike. Against r²SCAN's own forces for a frozen sound wave, on ten dopants, that put the bonds' part of the scattering off by about 10% in the middle of the acoustic band, and by a typical factor of 1.5 (2.7 at worst) at the lowest frequencies tested, either way. Against published calculations of 12 defects, r²SCAN's added resistivity is within 40% for nine. For three shallow dopants it's about two to four times smaller than theirs, which we haven't explained."}, "results": {"r²SCAN": {"mean_conductivity_at_300_K_without_free_carriers_W_per_m_K": {"pure": 208, "1e17 per cm³": 208, "1e18 per cm³": 204, "1e19 per cm³": 179, "1e20 per cm³": 109, "1e21 per cm³": 46.9}, "defects_per_cm3_that_lower_it_by": {"a tenth": 6.5e+18, "half": 1.1e+20}, "with_1e20_defects_per_cm3": {"fall_at_300_K_percent": 48, "added_thermal_resistivity_at_300_K_m_K_per_kW": 4.4, "other_conductivities_W_per_m_K": {"across c, at 300 K": {"pure": 143, "with_defects": 77.5}, "along c, at 300 K": {"pure": 337, "with_defects": 171}, "at 200 K": {"pure": 395, "with_defects": 163}, "at 400 K": {"pure": 137, "with_defects": 82.5}, "at 600 K": {"pure": 80.8, "with_defects": 56.6}, "with boundaries that limit free paths to 20 nm, at 300 K": {"pure": 25.1, "with_defects": 18.8}, "with boundaries that limit free paths to 100 nm, at 300 K": {"pure": 66.8, "with_defects": 38.0}, "with boundaries that limit free paths to 1000 nm, at 300 K": {"pure": 143, "with_defects": 67.2}}, "below_which_half_of_the_heat_is_carried_by_relaxation_times_at_300_K": {"frequency_THz": {"pure": 5.0}, "free_path_nm": {"pure": 260}}, "mean_scattering_rates_of_phonons_at_300_K_per_ns": {"2 THz": {"by_the_defects": 0.88, "in_the_pure_crystal": 5.8}, "3 THz": {"by_the_defects": 7.5, "in_the_pure_crystal": 13}, "4 THz": {"by_the_defects": 73, "in_the_pure_crystal": 17}, "6 THz": {"by_the_defects": 130, "in_the_pure_crystal": 37}, "8 THz": {"by_the_defects": 110, "in_the_pure_crystal": 52}, "12 THz": {"by_the_defects": 110, "in_the_pure_crystal": 86}}}, "lowest_resonance": {"frequency_THz": 4.4}, "the_neighbours_of_the_empty_site": [{"to": "3 Si", "distance_Å": 1.74}], "N's_neighbours_in_the_pure_crystal": [{"to": "3 Si", "distance_Å": 1.73, "stretching_constant_eV_per_Å2": 16.2}]}, "HSE06": {"mean_conductivity_at_300_K_without_free_carriers_W_per_m_K": {"pure": 207, "1e17 per cm³": 207, "1e18 per cm³": 203, "1e19 per cm³": 179, "1e20 per cm³": 108, "1e21 per cm³": 46.7}, "defects_per_cm3_that_lower_it_by": {"a tenth": 6.5e+18, "half": 1.1e+20}, "with_1e20_defects_per_cm3": {"fall_at_300_K_percent": 48, "added_thermal_resistivity_at_300_K_m_K_per_kW": 4.4, "other_conductivities_W_per_m_K": {"across c, at 300 K": {"pure": 143, "with_defects": 77.2}, "along c, at 300 K": {"pure": 336, "with_defects": 169}, "at 200 K": {"pure": 391, "with_defects": 161}, "at 400 K": {"pure": 137, "with_defects": 82.3}, "at 600 K": {"pure": 81.0, "with_defects": 56.6}, "with boundaries that limit free paths to 20 nm, at 300 K": {"pure": 25.3, "with_defects": 19.0}, "with boundaries that limit free paths to 100 nm, at 300 K": {"pure": 67.2, "with_defects": 38.2}, "with boundaries that limit free paths to 1000 nm, at 300 K": {"pure": 143, "with_defects": 67.1}}, "below_which_half_of_the_heat_is_carried_by_relaxation_times_at_300_K": {"frequency_THz": {"pure": 5.0}, "free_path_nm": {"pure": 260}}, "mean_scattering_rates_of_phonons_at_300_K_per_ns": {"2 THz": {"by_the_defects": 0.84, "in_the_pure_crystal": 6.0}, "3 THz": {"by_the_defects": 7.6, "in_the_pure_crystal": 13}, "4 THz": {"by_the_defects": 87, "in_the_pure_crystal": 17}, "6 THz": {"by_the_defects": 130, "in_the_pure_crystal": 37}, "8 THz": {"by_the_defects": 110, "in_the_pure_crystal": 53}, "12 THz": {"by_the_defects": 110, "in_the_pure_crystal": 86}}}, "lowest_resonance": {"frequency_THz": 4.4}, "the_neighbours_of_the_empty_site": [{"to": "3 Si", "distance_Å": 1.73}], "N's_neighbours_in_the_pure_crystal": [{"to": "3 Si", "distance_Å": 1.73, "stretching_constant_eV_per_Å2": 16.6}]}, "PBEsol": {"mean_conductivity_at_300_K_without_free_carriers_W_per_m_K": {"pure": 165, "1e17 per cm³": 164, "1e18 per cm³": 162, "1e19 per cm³": 145, "1e20 per cm³": 90.4, "1e21 per cm³": 39.0}, "defects_per_cm3_that_lower_it_by": {"a tenth": 7.8e+18, "half": 1.3e+20}, "with_1e20_defects_per_cm3": {"fall_at_300_K_percent": 45, "added_thermal_resistivity_at_300_K_m_K_per_kW": 5.0, "other_conductivities_W_per_m_K": {"across c, at 300 K": {"pure": 113, "with_defects": 64.5}, "along c, at 300 K": {"pure": 267, "with_defects": 142}, "at 200 K": {"pure": 306, "with_defects": 133}, "at 400 K": {"pure": 110, "with_defects": 69.1}, "at 600 K": {"pure": 65.5, "with_defects": 47.4}, "with boundaries that limit free paths to 20 nm, at 300 K": {"pure": 23.3, "with_defects": 17.6}, "with boundaries that limit free paths to 100 nm, at 300 K": {"pure": 59.0, "with_defects": 34.7}, "with boundaries that limit free paths to 1000 nm, at 300 K": {"pure": 118, "with_defects": 59.7}}, "below_which_half_of_the_heat_is_carried_by_relaxation_times_at_300_K": {"frequency_THz": {"pure": 4.9}, "free_path_nm": {"pure": 210}}, "mean_scattering_rates_of_phonons_at_300_K_per_ns": {"2 THz": {"by_the_defects": 1.0, "in_the_pure_crystal": 7.8}, "3 THz": {"by_the_defects": 7.6, "in_the_pure_crystal": 17}, "4 THz": {"by_the_defects": 86, "in_the_pure_crystal": 21}, "6 THz": {"by_the_defects": 140, "in_the_pure_crystal": 45}, "8 THz": {"by_the_defects": 110, "in_the_pure_crystal": 66}, "12 THz": {"by_the_defects": 110, "in_the_pure_crystal": 110}}}, "lowest_resonance": {"frequency_THz": 4.3}, "the_neighbours_of_the_empty_site": [{"to": "3 Si", "distance_Å": 1.72}], "N's_neighbours_in_the_pure_crystal": [{"to": "3 Si", "distance_Å": 1.73, "stretching_constant_eV_per_Å2": 16.2}]}}, "agreement": "At 300 K, 1e20 of these defects per cm³ lower the mean conductivity by 48% in r²SCAN, 48% in HSE06 and 45% in PBEsol. So the methods agree closely on the added resistivity, whose largest value is 1.14 times the smallest. The lowest resonance is at 4.4 THz in r²SCAN, 4.4 THz in HSE06 and 4.3 THz in PBEsol.", "structure": {"host": {"cell_in_Å": {"r²SCAN": {"a": 7.605, "c": 2.906}, "HSE06": {"a": 7.598, "c": 2.902}, "PBEsol": {"a": 7.626, "c": 2.911}}, "sites_in_r²SCAN": [["Si", "6h", 0.1754, 0.406, 0.25], ["N", "2c", 0.3333, 0.6667, 0.25], ["N", "6h", 0.3303, 0.299, 0.25]], "starting_structure": "a measured one from the Crystallography Open Database"}, "nearby_atoms_in_r²SCAN_in_Å_from_the_empty_site_with_x_along_a_and_y_in_the_plane_of_a_and_b": [["Si", -0.21, -1.72, 0.0], ["Si", -1.38, 1.05, 0.0], ["Si", 1.6, 0.68, 0.0], ["N", 1.37, -2.39, 0.0], ["N", -2.76, 0.01, 0.0], ["N", 1.39, 2.38, 0.0], ["N", 2.4, 0.21, 1.45], ["N", -1.02, -2.18, 1.45], ["N", -1.38, 1.97, 1.45], ["N", 2.4, 0.21, -1.45], ["N", -1.02, -2.18, -1.45], ["N", -1.38, 1.97, -1.45], ["N", 0.0, 0.0, -2.85], ["N", 0.0, 0.0, 2.85]]}, "notes": {"on all the methods": ["These values are for this defect alone, spread at random, with no clusters or precipitates. The higher concentrations may be far more than the crystal can dissolve.", "A charged defect comes with free carriers or with other defects that balance its charge, and their own scattering is left out, as is any heat that carriers conduct. For a shallow dopant, the free carriers can scatter more than the dopant does.", "The charge's pull on the ions is included only within the supercell. In 16 tests in r²SCAN, carrying it on to 11 Å by Coulomb's law typically raised the added resistivity by about 10% (from −4 to +21%), so it's probably a little low here, unless other charges screen that pull. The rates at the lowest frequencies typically rose by half, and at most nearly threefold, while some others fell. In 56 more tests it moved the lowest resonance by over 10% in about a tenth, and at most by a factor of two.", "Spin–orbit coupling is left out.", "In r²SCAN, the added resistivity at 1e20 per cm³ changes by 1% without the finest mesh of wavevectors, by relaxation times, and by 5.4% if the second neighbours' own force constants come from the strain alone.", "Our conductivity of pure β-Si3N4 is about twice the measured one in r²SCAN and HSE06, and 1.5 times in PBEsol. Li and others (1999) found 69 W/(m K) across c and 180 along it, in single grains of a ceramic, and Tatsumi, Togo and Tanaka (arXiv:1612.08480), who quote that, calculated nearly the same. We haven't explained the gap, though fresh force constants in PBEsol gave our own value again within 5%. So our conductivities, and the shares by which defects lower them, may be much too high.", "The pure crystal's own force constants and scattering rates were calculated once beforehand, in 600 core-hours, which the runs below leave out.", "VASP prints its BRMIX warning once in a charged cell's first, rough run, since that starts from neutral atoms' density. That one is harmless."]}, "run_times": ["r²SCAN relaxation in VASP, 3 runs (83 atoms): 297 to 486 s each on 16 vCPUs (AMD EPYC).", "r²SCAN force constants in VASP (83 atoms): 1,587 s on 16 vCPUs (AMD EPYC).", "the change in the force constants, and the supercell's stability, 4 runs: 1 to 2 s each on 4 vCPUs (AMD EPYC, Intel Xeon).", "r²SCAN relaxation in VASP (209 atoms): 848 s on 32 vCPUs (AMD EPYC).", "r²SCAN force constants in VASP (209 atoms): 1,341 s on 32 vCPUs (Intel Xeon).", "the T-matrix, and the Boltzmann equation in phono3py, 3 runs: 176 to 248 s each on 16 vCPUs (AMD EPYC, Intel Xeon).", "the scattering's phase shifts, for any resonances, 3 runs: 94 to 102 s each on 16 vCPUs (AMD EPYC).", "HSE06 relaxation in VASP (83 atoms): 499 s on 16 vCPUs (AMD EPYC).", "HSE06 force constants in VASP (83 atoms): 996 s on 16 vCPUs (Intel Xeon).", "PBEsol relaxation in VASP (83 atoms): 134 s on 16 vCPUs (AMD EPYC).", "PBEsol force constants in VASP (83 atoms): 209 s on 16 vCPUs (AMD EPYC)."]}